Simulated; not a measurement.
{"formula": "La4NS3Cl3", "space_group": "P6_3mc", "property": "vacancy", "of": {"defect": "Cl vacancy", "charge": 0}, "method": {"name": "r²SCAN supercell, relaxed in a fixed cell", "program": "dft", "known_error": "In 25 pure metals the vacancy's energy was 0.3 eV from the measured one on average and up to 1.1 eV off, and five vacancies other than O's in compounds with a gap were 0.2 to 1.1 eV too low; no alloy or metallic compound was checked, and of magnetic compounds only two oxides, whose O vacancies were 0.3 and 0.9 eV too high."}, "notes": ["It is in a supercell of 66 atoms that repeats every 11.8 Å.", "In the compound the chemical potential of Cl is at most its element's, and wherever it is lower, the vacancy costs less by as much.", "Only the neutral defect was calculated, though in a crystal with a gap a charged one may cost less.", "The remaining notes are on the crystal's structure and ground state.", "The gap in r²SCAN is typically 20 to 30% too narrow, by our tests."], "structure": {"cell": {"a": 9.456, "c": 7.032}, "sites": [["La", "2b", "1/3", "2/3", 0], ["La", "6c", 0.2011, 0.7989, 0.4583], ["N", "2b", "1/3", "2/3", 0.3443], ["S", "6c", 0.4685, 0.5315, 0.7392], ["Cl", "6c", 0.1312, 0.8688, 0.0673]], "relaxed_in": "r²SCAN", "starting_structure": "a calculated one from the Materials Project"}, "values": {"formation_energy_with_its_atom_put_in_its_element_eV": 4.41, "the_same_with_no_atom_moved_eV": 4.47, "element_as": "Cl₂ molecules", "change_of_net_moment_muB": 1.0}, "ground_state": {"method": "r²SCAN", "program": "dft", "energy_above_hull_meV_per_atom": 0, "magnetic_order": "none"}, "notes_on_the_results": {"notes": ["Relaxing moves the nearest atoms: 4 La by 0.04 Å inwards on average; 2 S by 0.13 Å inwards.", "The crystal's gap in r²SCAN is 3.36 eV, and the vacancy leaves 1.0 electrons in it, about 2.1 eV above the valence band, and 1.0 empty states in it, about 3.0 eV above the valence band.", "A learned potential (PET-OMat) gave DFT its first guess, and found no other low minimum by pushing the atoms around this vacancy."]}, "run_times": {"this_property": ["The learned potential PET-OMat, relaxations of a supercell with a vacancy (65 atoms, 1 defect position): 47 s on 16 vCPUs (AMD EPYC).", "r²SCAN relaxation in a fixed cell, 3 runs (4 k-points): from 31 s (65 atoms, 6 steps) to 58 s (65 atoms, spin-polarised, 5 steps) on 16 vCPUs (AMD EPYC), summing to 2.0 min.", "r²SCAN single point, 4 runs (65 atoms, spin-polarised): from 37 s (4 k-points) to 3.0 min (3×3×3 k-mesh) on 16 vCPUs (AMD EPYC), summing to 5.0 min.", "r²SCAN single point, 2 runs (22 atoms): 12 s (12 k-points) and 35 s (81 k-points) on 4 vCPUs (AMD EPYC).", "Together these used 2.1 vCPU-hours.", "Its runs, timed or not, include those on the perfect crystal, but not any shared ones behind its element's energy."]}}